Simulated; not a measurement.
{"formula": "Te", "space_group": "R-3", "property": "surface energy and band edges", "of": {"face": "(1 1 -2 0)", "termination": "Te, with Te at 0.88 Å and Te at 1.57 Å beneath it as cut"}, "method": {"name": "r²SCAN+rVV10 on a slab, with HSE06 for the band edges that are marked so", "program": "dft", "known_error": "In our tests on ten faces, ionisation energies were on average 0.4 eV off in HSE06 and 0.8 in r²SCAN, and up to 1.1 and 1.7 too low (MgO), and seven faces' affinities 0.3 and 0.4 eV off on average, and up to 0.9 and 1.2; the surface energy is untested."}, "notes": ["Layers, chains or molecules can stay where the learned potential left them, with forces under the limit, so the outer atoms' moves are unsure.", "The cut breaks only long contacts, 11.8 Te–Te (3.32 Å) per nm², for the two new faces together.", "The slab is bare and stoichiometric. A learned potential (PET-OMat) chose its cut and starting positions, from which r²SCAN+rVV10 relaxed it, with its middle held. A reconstruction may have been missed.", "The values leave out spin–orbit coupling.", "The remaining notes are on the crystal's structure and ground state.", "Without spin–orbit coupling, a narrow gap in r²SCAN+rVV10 of a compound of Sb, Te, Hg or Tl can be too wide as well as too narrow."], "values": {"surface_energy_J_per_m2": 0.29, "ionisation_energy_eV": 4.96, "electron_affinity_eV": 4.37, "ionisation_energy_hse06_eV": 5.11, "electron_affinity_hse06_eV": 4.22, "gap_at_face_eV": 0.59, "tensile_surface_stress_averaged_over_directions_N_per_m": 0.1, "outer_atoms_move_out_from_slab_middle_A": {"Te": -0.07}}, "measured": ["Measured on Te (hexagonal, P3121): electron affinity 4.44 eV.", "Measured on Te (P3121): electron affinity 4.6 eV.", "Measured on Te (P3121): electron affinity 4.44 eV (298 K).", "Measured on Te (P3121): ionisation energy 4.9 eV (photoemission threshold).", "Measured on Te (P3121): ionisation energy 4.9 eV (sum of gap and electron affinity)."], "structure": {"cell": {"a": 12.228, "c": 4.813}, "sites": [["Te", "18f", 0.0377, 0.2191, 0.1476]], "relaxed_in": "r²SCAN+rVV10", "starting_structure": "a calculated one from the Alexandria database", "slab": {"atoms": 24, "thickness_A": 24.5, "surface_cell": {"a": 4.81, "b": 7.24, "gamma": 77.2}}}, "ground_state": {"method": "r²SCAN+rVV10", "program": "dft", "energy_above_hull_meV_per_atom": 27, "magnetic_order": "none"}, "notes_on_the_results": {"notes": ["Another cut of this face gives 0.38 J/m².", "The remaining notes are on the crystal's structure and ground state.", "The crystal lies 27 meV per atom above another structure of this formula, a measured one (COD 9008580) in space group P3_221, whose strongest bonds, judged by their lengths, form chains."]}, "run_times": {"this_property": ["The learned potential PET-OMat, first guess at the structure, which DFT may not use (6 atoms): 11 s on 4 vCPUs (AMD EPYC).", "The learned potential PET-OMat, screening and relaxations of candidate slabs, 3 runs (at most 128 atoms): from 25 s (1 face) to 2.0 min (14 faces) on 16 vCPUs, summing to 2.9 min.", "r²SCAN+rVV10 relaxation in a fixed cell, 10 runs (cell with vacuum): from 29 s (24 atoms, 20 k-points, 4 steps) to 68 s (36 atoms, 16 k-points, 5 steps) on 16 vCPUs (AMD EPYC), summing to 6.7 min.", "r²SCAN+rVV10 single point, 15 runs (cell with vacuum): from 7 s (18 atoms, 12 k-points) to 53 s (42 atoms, 16 k-points) on 16 vCPUs (AMD EPYC), summing to 5.5 min.", "r²SCAN+rVV10 single point, 3 runs (6 atoms): from 19 s (160 k-points) to 21 s (144 k-points) on 4 vCPUs, summing to 61 s.", "r²SCAN+rVV10 single point with band energies, 5 runs (cell with vacuum): from 31 s (24 atoms, 24 k-points, bands at 29 k-points) to 74 s (42 atoms, 16 k-points, bands at 20 k-points) on 16 vCPUs (AMD EPYC), summing to 4.3 min.", "r²SCAN+rVV10 single point with band energies (6 atoms, 112 k-points, bands at 1 k-point): 9 s on 4 vCPUs (Intel Xeon).", "HSE06 single point with band energies (6 atoms, 112 k-points, bands at 12 k-points): 28 s on 16 vCPUs (AMD EPYC).", "HSE06 single point, 5 runs (cell with vacuum): from 47 s (18 atoms, 12 k-points) to 2.1 min (30 atoms, 9 k-points) on 16 vCPUs (AMD EPYC), summing to 7.0 min.", "Together these used 7.2 vCPU-hours.", "These runs were for 5 cuts of its faces together."]}}